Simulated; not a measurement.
{"material": "amorphous Ge₄₇In₁₃Te₄₀", "family": "selector and phase-change alloys", "design": {"base": "Ge", "second": "In", "second_percent": 13, "third": "Te", "third_percent": 40, "fourth": null, "fourth_percent": 0}, "nominal_atomic_percent": {"Ge": 47.0, "In": 13.0, "Te": 40.0}, "method": "One cell of this glass, which learned potentials quenched from the melt and DFT then relaxed. One cell's values scatter about the glass's. The melts were cooled under a load, which was chosen to bring six trial glasses near their measured densities. So fast a quench leaves more disorder than a real glass has, and the composition may really crystallise or unmix. VASP then calculated the cells in r²SCAN+rVV10 at one k-point, without spin. A cell counts as relaxed if no force is over 0.15 eV/Å. A learned potential proposes how the ions follow a strain or a field, and directions in which it slides are pinned. That can leave one cell's modulus a fifth too high. The moduli are Voigt's averages, an upper bound. Neighbours are counted within 0.4 Å of the sum of their covalent radii but not across four-membered rings, and their means are over the atoms. The mean bond length averages each kind of bond's median. The formation energy is from the elements' crystals and molecules, whose runs had their own cutoff and k-meshes, with no correction. The electrons' responses are plain r²SCAN's. The spectrum is of independent electrons on a finer mesh, with the empty bands raised by HSE06's shift. Tauc's line is fitted where α is 100,000 to 400,000 per cm. The index is at 1550 nm, from that spectrum alone. The index leaves out the defects' absorption, below the Tauc gap or under 0.25 eV in r²SCAN. A nearly gapless cell's index can be a fifth from the others'.", "check_against_measurements": {"summary": "Against measurements on chalcogenide films and glasses, this method's mean error, and its root-mean-square error in a change, were: density 3% low and 4% (32 cases, and 1 with no value); Young's modulus 14% low and 20% (32 cases); index 7% high and 11% (18 cases); dielectric constant κ 4% high and 24% (8 cases, and 2 with no value); Tauc gap 22% low and 29% (27 cases). Over amorphous materials of all sorts, they were 1% high and 2% for 50 bond lengths, and 1% high and 13% for 53 coordination numbers. Between like materials the Tauc gap did no better than predicting no change. There were too few cases to judge dielectric constant κ. No formation energy or thermal conductivity was compared.", "properties": {"density": {"bar": "met", "least_change_taken_as_resolved": "10%"}, "Young's modulus": {"bar": "missed, with an error in a change of 20%, against a bar of 13% and 44% for predicting no change", "least_change_taken_as_resolved": "22%"}, "refractive index": {"bar": "missed, with an error in a change of 11%, against a bar of 3.5% and 22% for predicting no change", "least_change_taken_as_resolved": "13%"}, "mean bond length": {"bar": "missed, with an error in a change of 2.7% among films, against a bar of 2% and 22% for predicting no change", "least_change_taken_as_resolved": "4%"}, "mean coordination number": {"bar": "missed, with an error in a change of 13% (15% among films), against a bar of 10% and 69% for predicting no change", "least_change_taken_as_resolved": "17%"}}, "failed": {"Tauc gap, between like materials": "an error in a change of 29%, against a bar of 9% and 24% for predicting no change"}}, "atoms_in_the_cell": {"Ge": 48, "In": 14, "Te": 41}, "density_g_per_cm3": 5.606, "youngs_modulus_gpa": 39.778, "mean_coordination": 3.34, "mean_bond_length_angstrom": 2.678, "formation_energy_ev_per_atom": -0.017, "bulk_modulus_gpa": 26.199, "shear_modulus_gpa": 15.95, "failures": [], "structure_from_the_learned_potential": {"cubic_cell_side_angstrom": 14.499, "positions_angstrom": {"Ge": [[8.198, 1.581, 0.16], [3.89, 1.393, 14.342], [5.034, 3.346, 0.827], [7.392, 6.279, 13.563], [4.927, 0.889, 12.115], [5.943, 4.359, 13.252], [7.01, 2.169, 12.595], [3.899, 4.575, 11.958], [8.656, 1.543, 10.891], [12.094, 4.369, 10.18], [2.633, 13.796, 8.944], [3.302, 3.127, 8.579], [9.349, 13.945, 0.615], [2.153, 4.781, 13.666], [1.741, 6.701, 9.125], [1.052, 1.652, 5.69], [9.065, 10.567, 6.699], [3.224, 6.435, 0.666], [6.703, 12.276, 9.925], [10.876, 7.897, 3.914], [4.541, 13.424, 10.585], [11.501, 11.685, 13.252], [11.911, 13.66, 0.334], [10.732, 3.705, 12.408], [1.191, 1.963, 11.704], [8.328, 13.53, 11.341], [0.572, 11.717, 2.296], [9.51, 8.767, 8.374], [1.64, 2.421, 14.119], [0.293, 5.58, 12.294], [1.196, 4.335, 8.734], [8.564, 7.266, 4.676], [14.38, 3.614, 6.77], [9.109, 6.16, 0.92], [0.397, 7.741, 10.981], [9.084, 1.564, 6.836], [2.096, 1.486, 3.266], [7.434, 3.485, 3.767], [3.509, 2.458, 10.9], [14.417, 3.773, 10.698], [1.875, 9.92, 1.134], [2.875, 1.153, 7.291], [5.995, 8.406, 13.401], [3.732, 9.425, 2.805], [1.858, 11.839, 7.615], [6.667, 1.979, 1.968], [12.079, 3.7, 7.805], [3.787, 6.579, 10.576]], "In": [[12.198, 8.587, 1.387], [5.263, 3.307, 5.241], [10.012, 3.296, 4.177], [3.923, 11.887, 0.413], [11.2, 0.625, 10.621], [1.581, 11.951, 4.799], [5.68, 9.778, 6.042], [10.957, 7.461, 12.275], [5.705, 8.11, 9.641], [13.03, 10.075, 6.827], [0.955, 12.275, 12.591], [2.267, 7.983, 6.813], [14.412, 5.079, 2.694], [11.019, 13.465, 4.036]], "Te": [[11.404, 7.757, 6.606], [9.968, 9.573, 13.904], [0.457, 9.302, 4.96], [11.664, 1.081, 7.913], [5.998, 9.597, 1.266], [11.127, 12.203, 6.595], [4.342, 11.65, 4.155], [12.523, 5.499, 13.722], [9.831, 3.535, 0.732], [0.735, 7.407, 1.188], [11.638, 5.475, 3.22], [13.607, 10.199, 12.875], [7.336, 7.529, 7.423], [7.571, 12.604, 13.68], [7.226, 1.493, 8.742], [3.406, 3.93, 2.954], [0.46, 14.219, 10.499], [8.671, 6.116, 11.304], [3.884, 10.002, 8.262], [8.439, 13.495, 3.03], [3.566, 11.41, 11.927], [4.832, 14.44, 1.805], [12.4, 11.537, 2.371], [4.954, 4.823, 7.561], [8.09, 9.885, 4.259], [4.793, 0.564, 5.68], [9.673, 4.29, 6.932], [12.103, 1.51, 4.237], [14.467, 10.765, 9.102], [7.153, 12.297, 7.276], [3.377, 8.054, 12.871], [14.424, 2.374, 1.658], [7.05, 9.926, 11.296], [7.102, 5.944, 2.714], [12.51, 7.085, 9.922], [1.009, 13.624, 0.557], [14.377, 13.83, 6.082], [12.345, 1.438, 12.949], [10.657, 12.278, 10.749], [4.211, 7.541, 4.653], [0.976, 5.401, 5.26]]}}, "structure_relaxed_by_dft": {"cubic_cell_side_angstrom": 14.516, "positions_angstrom": {"Ge": [[8.099, 1.549, 0.198], [3.865, 1.437, 14.393], [5.034, 3.404, 0.866], [7.386, 6.416, 13.634], [4.922, 0.887, 12.176], [5.99, 4.438, 13.324], [6.965, 2.211, 12.642], [3.946, 4.615, 12.009], [8.598, 1.612, 10.906], [12.152, 4.616, 10.066], [2.561, 13.858, 8.99], [3.293, 3.15, 8.657], [9.265, 13.92, 0.527], [2.162, 4.863, 13.677], [1.766, 6.76, 9.205], [0.995, 1.702, 5.724], [9.116, 10.621, 6.688], [3.099, 6.521, 0.776], [6.759, 12.455, 9.735], [10.975, 7.558, 3.985], [4.534, 13.457, 10.553], [11.545, 11.786, 13.331], [11.858, 13.763, 0.423], [10.582, 4.102, 12.02], [1.133, 2.013, 11.757], [8.293, 13.608, 11.34], [0.479, 11.613, 2.304], [9.493, 8.833, 8.435], [1.658, 2.483, 14.127], [0.318, 5.723, 12.298], [1.195, 4.392, 8.792], [8.605, 7.226, 4.722], [14.382, 3.711, 6.807], [9.036, 6.013, 1.005], [0.49, 7.928, 11.047], [9.261, 1.505, 6.81], [2.133, 1.482, 3.339], [7.546, 3.225, 4.038], [3.472, 2.494, 10.974], [14.398, 3.87, 10.76], [1.857, 9.903, 1.113], [2.781, 1.203, 7.349], [6.164, 8.68, 13.412], [3.7, 9.287, 2.841], [1.815, 11.937, 7.572], [6.6, 1.986, 2.047], [12.005, 3.867, 7.721], [3.816, 6.632, 10.659]], "In": [[11.394, 7.868, 1.211], [5.212, 3.235, 5.331], [10.089, 2.83, 3.44], [4.219, 11.809, 0.432], [11.175, 0.827, 10.813], [1.535, 11.974, 4.74], [5.741, 9.825, 5.947], [11.125, 7.842, 12.159], [5.627, 8.232, 9.605], [13.05, 10.144, 6.763], [1.008, 12.172, 12.592], [2.301, 8.029, 6.896], [14.451, 5.147, 2.69], [11.149, 13.161, 3.782]], "Te": [[11.481, 7.766, 6.653], [9.809, 9.778, 13.828], [0.503, 9.225, 4.985], [11.777, 1.226, 8.073], [6.037, 9.34, 1.511], [11.145, 12.282, 6.57], [4.297, 11.616, 4.074], [12.435, 5.613, 13.638], [9.909, 3.479, 0.618], [0.519, 7.505, 1.127], [11.875, 5.073, 3.912], [13.559, 10.151, 12.875], [7.401, 7.534, 7.338], [7.366, 12.647, 13.662], [7.284, 1.483, 8.705], [3.434, 3.941, 3.026], [0.434, 14.252, 10.6], [8.829, 6.198, 11.363], [3.953, 10.099, 8.185], [8.47, 13.443, 3.003], [3.601, 11.355, 11.79], [4.708, 0.071, 1.951], [12.422, 11.012, 2.48], [5.019, 4.795, 7.641], [8.214, 9.879, 4.219], [4.753, 0.505, 5.826], [9.574, 4.265, 6.867], [12.182, 1.206, 4.207], [14.459, 10.85, 9.063], [7.209, 12.417, 7.097], [3.494, 8.079, 13.019], [0.003, 2.395, 1.675], [7.478, 10.061, 10.64], [7.151, 5.701, 2.914], [12.664, 7.307, 9.827], [0.847, 13.53, 0.545], [14.366, 13.854, 6.112], [12.406, 1.285, 13.215], [10.708, 12.428, 10.813], [4.274, 7.496, 4.774], [1.107, 5.394, 5.283]]}}, "run_times": ["melt and quench on a learned NEP in LAMMPS, and an anneal on PET-MAD-S 1.6, 6 runs (97 to 103 atoms): 1,069 to 1,330 s each on 4 vCPUs (AMD EPYC).", "r²SCAN+rVV10 relaxation in VASP, 6 runs (97 to 103 atoms): 440 to 2,331 s each on 16 vCPUs (AMD EPYC, Intel Xeon).", "r²SCAN response to a field in VASP, 3 runs (97 to 103 atoms): 3,294 to 4,899 s each on 16 vCPUs (AMD EPYC).", "r²SCAN+rVV10 force constants in VASP, 3 runs (97 to 103 atoms): 457 to 509 s each on 16 vCPUs (AMD EPYC, Intel Xeon).", "r²SCAN+rVV10 elastic constants in VASP, 6 runs (97 to 103 atoms): 763 to 2,079 s each on 16 vCPUs (AMD EPYC, Intel Xeon).", "HSE06 levels in VASP, 4 runs (97 to 103 atoms): 139 to 281 s each on 16 vCPUs (AMD EPYC, Intel Xeon).", "r²SCAN optical spectrum in VASP, 4 runs (97 to 103 atoms): 419 to 649 s each on 16 vCPUs (AMD EPYC, Intel Xeon).", "r²SCAN response to a field in VASP, with no result: 65 s on 16 vCPUs (Intel Xeon)."]}